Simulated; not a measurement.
{"formula": "FeGa3", "space_group": "P4_2/mnm", "property": "relaxed structure and ground state", "method": {"name": "r²SCANh", "program": "dft", "in_general": "The crystal is relaxed with density functional theory in a plane-wave PAW code, using r²SCANh, a hybrid of r²SCAN with a tenth of exact exchange, with spin. DFT starts from a learned potential's guess (PET-MAD or PET-OMat) where that lies near the starting structure, and from the starting structure too where the guess goes far. A few collinear magnetic orders are tried wherever a moment survives, and the relaxation keeps the starting symmetry unless such an order lowers it. All this is at 0 K, for perfectly ordered crystals, without zero-point energy, spin–orbit coupling, a Hubbard U or long-range dispersion forces. Here r²SCAN relaxes each crystal first and searches its magnetic orders. r²SCANh then relaxes it again on a coarser k-mesh, and its energy is corrected to the usual mesh by the change that r²SCAN shows between the two. That leaves an error of about 2 meV per atom in an insulator, and up to 20 in a metal. Where both functionals give a crystal no moments and a gap of over 0.15 eV, and r²SCAN shows that the coarser mesh displaces its structure, that is corrected in the same way."}, "caution": "Some of these results are doubtful; see the notes after them.", "values": {"volume_Å3_per_atom": 15.35, "density_g_per_cm3": 7.17, "formation_energy_eV_per_atom": 0.002, "band_gap_eV": 1.06, "least_direct_gap_eV": 1.53, "magnetic_order": "none"}, "structure": {"cell": {"a": 6.166, "c": 6.461}, "sites": [["Fe", "4f", 0.1571, 0.1571, 0], ["Ga", "4c", 0, 0.5, 0], ["Ga", "8j", 0.3452, 0.3452, 0.2636]], "relaxed_in": "r²SCANh", "starting_structure": "a measured one from the Crystallography Open Database", "before_relaxation": {"space_group": "P4_2/mnm", "cell": {"a": 6.263, "c": 6.555}, "sites": [["Fe", "4f", 0.1563, 0.1563, 0], ["Ga", "4c", 0, 0.5, 0], ["Ga", "8j", 0.3444, 0.3444, 0.262]]}}, "measured": ["Measured at an unlisted temperature: a = 6.263 Å and c = 6.555 Å (Häussermann et al., Journal of Solid State Chemistry 165, 94, 2002; COD 1534868). The relaxed volume is 4.5% smaller. In the measured cell, the relaxed fractional coordinates put every atom within 0.02 Å of its measured place."], "notes_on_the_results": {"notes": ["Relaxed FeGa₃: space group P4_2/mnm, 16 atoms in the primitive cell, 15.35 Å³ per atom, 7.17 g/cm³", "Neighbours: Fe has 8 Ga (2 at 2.33, 2 at 2.36 and 4 at 2.46 Å) and 1 Fe at 2.74 Å. Ga1 has 2 Fe at 2.33 Å (180° apart) and 8 Ga (4 at 2.79 and 4 at 2.89 Å). Ga2 has 3 Fe (1 at 2.36 and 2 at 2.46 Å) and 5 Ga (1 at 2.70, 2 at 2.79 and 2 at 2.89 Å).", "Formation energy: 0.002 eV per atom, from ferromagnetic bcc Fe (space group Im-3m) and α-Ga (space group Cmce).", "Magnetism: no moments. No lower state with moments came from a search in r²SCAN, or from a start with high spins in r²SCANh.", "A second start, with a U on the open shells, didn't converge in at least one of the states that were compared. So a lower state may have been missed, which can lie 0.2 eV per atom below this one.", "r²SCAN had relaxed the crystal to 15.53 Å³ per atom.", "Band gap (r²SCANh): 1.06 eV, indirect, from A to a point near k = (0, 0, 0.39). The least direct gap is 1.53 eV, at a point near k = (0.33, 0.33, 0.33). On this structure r²SCAN's gap is 0.61 eV, and its least direct gap is 0.89 eV. Here k is in the reciprocal axes of the conventional cell."]}, "run_times": {"this_calculation": ["r²SCAN single point, 5 runs (16 atoms): from 15 s (32 k-points) to 5.2 min (36 k-points, spin-polarised) on 4 vCPUs (Intel Xeon), summing to 7.4 min.", "r²SCAN relaxation (16 atoms, 5×5×5 k-mesh, 5 steps): 16 s on 16 vCPUs (AMD EPYC).", "r²SCANh single point, 3 runs (16 atoms): from 29 s (54 k-points) to 2.4 min (32 k-points) on 16 vCPUs (AMD EPYC), summing to 5.1 min.", "r²SCANh single point, with its SCF unconverged, 2 runs (16 atoms, 32 k-points, spin-polarised): 90 s to 2.8 min each on 16 vCPUs (AMD EPYC).", "r²SCANh relaxation (16 atoms, 32 k-points, 4 steps): 1.8 min on 16 vCPUs (AMD EPYC).", "r²SCAN single point with band energies (16 atoms, 5×5×5 k-mesh, bands at 59 k-points): 9 s on 16 vCPUs (AMD EPYC).", "r²SCAN single point with band energies, 2 runs (16 atoms, 5×5×5 k-mesh): 11 s (bands at 6 k-points) and 25 s (bands at 10 k-points) on 4 vCPUs.", "r²SCANh single point with band energies (16 atoms, 54 k-points, bands at 3 k-points): 72 s on 16 vCPUs (AMD EPYC).", "Together these used 4.0 vCPU-hours."]}}